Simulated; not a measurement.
{"formula": "Ag5In3", "space_group": "C2/c", "property": "relaxed structure and formation energy", "method": {"name": "r²SCAN", "program": "dft", "known_error": "On alloys and other crystals with few anions or none in our tests, it missed measured formation enthalpies by 0.05 eV per atom and volumes by 1.5% on average. Its competing phases and elements may have used any of our builds. Put on one zero, their energies agreed within 0.13 meV per atom in nine of ten, but about one magnetic run in fifty ended in another state."}, "notes": ["A learned potential took the relaxation's first steps, and DFT finished it. No distortion of lower symmetry was looked for, except any that an order of spins or orbitals brings, so the crystal may be unstable against one.", "The hull is built from a list of measured and predicted phases of these elements, in the same method. Most of those were relaxed by a learned potential and then loosely by DFT, which in a few left the potential's cell as it was.", "In our tests the cohesive energies of 22 transition metals missed by 0.4 eV per atom on average, and a compound carries its elements' errors in proportion.", "The states at the Fermi level are averaged over about 0.1 eV.", "A label such as Ag1 counts that element's sites, in the structure's order.", "The formation energy is relative to fcc Ag and tetragonal In."], "values": {"formation_energy_eV_per_atom": -0.036, "energy_above_hull_meV_per_atom": 22, "cohesive_energy_eV_per_atom": 2.73, "band_gap_eV": 0.0, "states_at_fermi_level_per_eV_per_atom": 0.29, "unenhanced_sommerfeld_coefficient_mJ_per_K2_per_mol_of_atoms": 0.7, "density_g_per_cm3": 9.51, "volume_Å3_per_atom": 19.29, "magnetic_order": "none", "dimensions_of_bonding": 3, "is_polar": false, "nearest_neighbours_Å": {"Ag–In": 2.88}, "neighbours": {"Ag1": "4 In (2 at 2.88 and 2 at 2.95 Å) and 8 Ag at 2.96 to 3.05 Å [anticuboctahedron]", "Ag2": "6 In at 2.92 to 3.13 Å and 6 Ag at 2.95 to 3.13 Å [anticuboctahedron]", "Ag3": "5 In at 2.92 to 3.08 Å and 7 Ag at 2.95 to 3.13 Å [anticuboctahedron]", "In1": "8 Ag at 2.95 to 3.08 Å and 4 In (2 at 2.99 and 2 at 3.22 Å) [anticuboctahedron]", "In2": "9 Ag at 2.88 to 3.13 Å and 3 In (1 at 3.05, 1 at 3.22 and 1 at 3.25 Å) [anticuboctahedron]"}, "lowest_mixture_of_other_formulas": [{"formula": "Ag3In", "space_group": "Pmmn", "share_of_atoms": 0.7, "formation_energy_eV_per_atom": -0.054, "structure_is_by_analogy": true}, {"formula": "AgIn2", "space_group": "Fm-3m", "share_of_atoms": 0.3, "formation_energy_eV_per_atom": -0.066, "structure_is_by_analogy": true}], "energy_above_that_mixture_meV_per_atom": 22}, "structure": {"cell": {"a": 11.271, "b": 10.531, "c": 5.74, "beta": 115.01}, "sites": [["Ag", "4e", 0, 0.0374, 0.25], ["Ag", "8f", 0.124, 0.2883, 0.4988], ["Ag", "8f", 0.2494, 0.046, 0.7444], ["In", "4e", 0, 0.5394, 0.25], ["In", "8f", 0.1293, 0.197, 0.0222]], "relaxed_in": "r²SCAN", "before_relaxation": {"source": "a calculated one from the Alexandria database", "space_group": "P-1", "cell": {"a": 5.759, "b": 7.796, "c": 7.873, "alpha": 85.88, "beta": 73.04, "gamma": 71.09}, "sites": [["Ag", "2i", 0.0024, 0.3357, 0.4111], ["Ag", "2i", 0.2404, 0.2957, 0.7072], ["Ag", "2i", 0.2541, 0.4601, 0.0351], ["Ag", "2i", 0.2555, 0.7982, 0.2019], ["Ag", "2i", 0.4974, 0.9135, 0.8357], ["In", "2i", 0.0195, 0.1755, 0.069], ["In", "2i", 0.2516, 0.9597, 0.5393], ["In", "2i", 0.476, 0.4352, 0.3271]]}}, "notes_on_the_results": {"notes": ["The crystal's relaxation began in space group P-1 with 16 atoms in the primitive cell, and ended within 0.03 Å of the higher symmetry of space group C2/c.", "The AgIn₂ in the mixture lies 19 meV per atom below a measured form, which is in space group I4/mcm (COD 1509415).", "No other structure of this formula was found to lie lower.", "No lower state came from starting with parallel spins."]}, "run_times": {"relaxation_and_ground_state": ["The learned potential PET-MAD, first guess at the structure, which DFT may not use (16 atoms): 10 s on 4 vCPUs (Intel Xeon).", "r²SCAN single point, 4 runs (16 atoms): from 13 s (120 k-points, light settings) to 30 s (120 k-points, spin-polarised, light settings) on 16 vCPUs, summing to 91 s.", "r²SCAN relaxation, 2 runs (16 atoms): 55 s (144 k-points, 7 steps) and 72 s (324 k-points, 5 steps) on 16 vCPUs (Intel Xeon).", "r²SCAN single point with band energies (16 atoms, 175 k-points, bands at 388 k-points): 32 s on 16 vCPUs (AMD EPYC).", "Together these used 67 vCPU-minutes."]}}